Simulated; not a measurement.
{"formula": "Cu3Au13", "space_group": "Amm2", "property": "relaxed structure and formation energy", "method": {"name": "r²SCAN", "program": "dft", "known_error": "On alloys and other crystals with few anions or none in our tests, it missed measured formation enthalpies by 0.05 eV per atom and volumes by 1.5% on average. Its competing phases and elements may have used any of our builds. Put on one zero, their energies agreed within 0.13 meV per atom in nine of ten, but about one magnetic run in fifty ended in another state."}, "notes": ["A learned potential took the relaxation's first steps, and DFT finished it. No distortion of lower symmetry was looked for, except any that an order of spins or orbitals brings, so the crystal may be unstable against one.", "The values with spin–orbit coupling rest on a further run, with no atom moved. All the others leave it out.", "The hull is built from a list of measured and predicted phases of these elements, in the same method. Most of those were relaxed by a learned potential and then loosely by DFT, which in a few left the potential's cell as it was.", "In our tests the cohesive energies of 22 transition metals missed by 0.4 eV per atom on average, and a compound carries its elements' errors in proportion.", "The states at the Fermi level are averaged over about 0.1 eV.", "A label such as Cu1 counts that element's sites, in the structure's order.", "The formation energy is relative to fcc Cu and fcc Au.", "Our list of phases has no other structure of this formula, so none was compared."], "structure": {"cell": {"a": 7.916, "b": 8.095, "c": 8.251}, "sites": [["Cu", "2a", 0, 0, 0], ["Cu", "4c", 0.2529, 0, 0.2483], ["Au", "2a", 0, 0, 0.4948], ["Au", "2b", 0.5, 0, 0.0063], ["Au", "2b", 0.5, 0, 0.4956], ["Au", "4c", 0.2396, 0, 0.7527], ["Au", "4d", 0, 0.2285, 0.2438], ["Au", "4e", 0.5, 0.2441, 0.2508], ["Au", "8f", 0.2446, 0.2433, 0.9997]], "relaxed_in": "r²SCAN", "before_relaxation": {"source": "a calculated one from the Alexandria database", "space_group": "Amm2", "cell": {"a": 7.817, "b": 8.339, "c": 8.435}, "sites": [["Cu", "2a", 0, 0, 0], ["Cu", "4c", 0.2518, 0, 0.2426], ["Au", "2a", 0, 0, 0.4879], ["Au", "2b", 0.5, 0, 0.002], ["Au", "2b", 0.5, 0, 0.4899], ["Au", "4c", 0.2387, 0, 0.7488], ["Au", "4d", 0, 0.2296, 0.2399], ["Au", "4e", 0.5, 0.243, 0.2455], ["Au", "8f", 0.2446, 0.2432, 0.9946]]}}, "values": {"formation_energy_eV_per_atom": -0.007, "energy_above_hull_meV_per_atom": 19, "cohesive_energy_eV_per_atom": 3.52, "band_gap_eV": 0.0, "states_at_fermi_level_per_eV_per_atom": 0.27, "unenhanced_sommerfeld_coefficient_mJ_per_K2_per_mol_of_atoms": 0.64, "density_g_per_cm3": 17.28, "volume_Å3_per_atom": 16.52, "magnetic_order": "none", "formation_energy_with_spin_orbit_eV_per_atom": -0.012, "band_gap_with_spin_orbit_eV": 0.0, "states_at_fermi_level_with_spin_orbit_per_eV_per_atom": 0.28, "dimensions_of_bonding": 3, "is_polar": true, "nearest_neighbours_Å": {"Cu–Au": 2.73, "Au–Au": 2.78}, "neighbours": {"Cu1": "10 Au at 2.73 to 3.05 Å and 2 Cu at 2.86 Å [cuboctahedron]", "Cu2": "11 Au at 2.73 to 2.94 Å and 1 Cu at 2.86 Å [cuboctahedron]", "Au1 and Au2": "10 Au at 2.78 to 3.01 Å and 2 Cu at 2.80 to 2.85 Å [cuboctahedron]", "Au3 and Au6": "10 Au at 2.82 to 2.96 Å and 2 Cu at 2.78 to 2.83 Å [cuboctahedron]", "Au4": "1 Cu at 2.79 Å and 11 Au at 2.83 to 2.96 Å [cuboctahedron]", "Au5": "4 Cu (3 at 2.73 and 1 at 3.05 Å) and 8 Au at 2.78 to 3.01 Å [cuboctahedron]", "Au7": "3 Cu (1 at 2.76, 1 at 2.84 and 1 at 2.94 Å) and 9 Au at 2.80 to 2.95 Å [cuboctahedron]"}, "lowest_mixture_of_other_formulas": [{"formula": "CuAu2", "space_group": "I4/mmm", "share_of_atoms": 0.562, "formation_energy_eV_per_atom": -0.046, "structure_is_from": "Alexandria"}, {"formula": "Au", "share_of_atoms": 0.438}], "energy_above_that_mixture_meV_per_atom": 19}, "notes_on_the_results": {"notes": ["The relaxed crystal is itself among the listed phases, one from Alexandria.", "No lower state came from starting with parallel spins.", "Its electrons could fill whole bands, but these overlap the next by at least 1.29 eV."]}, "run_times": {"relaxation_and_ground_state": ["The learned potential PET-MAD, first guess at the structure, which DFT may not use (16 atoms): 15 s on 4 vCPUs (Intel Xeon).", "r²SCAN single point (16 atoms, 32 k-points, spin-polarised): 3 s on one H100 GPU.", "r²SCAN single point (16 atoms, 144 k-points, spin-polarised, light settings): 29 s on 16 vCPUs (Intel Xeon).", "r²SCAN single point, 3 runs (16 atoms): from 42 s (144 k-points, spin-polarised, light settings) to 1.9 min (360 k-points) on 4 vCPUs, summing to 4.0 min.", "r²SCAN relaxation, 2 runs (16 atoms, 6 steps): 23 s (150 k-points) and 60 s (360 k-points) on 16 vCPUs.", "r²SCAN single point with band energies (16 atoms, 192 k-points, bands at 144 k-points): 4.5 min on 4 vCPUs (Intel Xeon Platinum 8259CL).", "r²SCAN single point with density of states (16 atoms, 64 k-points, 512-point k-mesh for the density of states): 43 s on 4 vCPUs (AMD EPYC 9R45).", "r²SCAN+SOC single point with density of states (16 atoms, 64 k-points, 512-point k-mesh for the density of states): 89 s on 16 vCPUs (Intel Xeon).", "Together these used 91 vCPU-minutes and 3 s of an H100."]}}